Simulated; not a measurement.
{"step": "Al(CH3)I2* → AlI2* + CH3*", "face": "Mo(321)", "about": "Part of a network of reactions for the thermal atomic layer deposition of Mo on itself. The slab was cut from the crystal at rev-vdW-DF2's lattice (a = 3.149 Å), and is 8.2 Å thick, with its lowest 45% of atoms held. It has narrow (110) terraces, between close-packed steps. In rev-vdW-DF2's tests of this slab with Cl, CO and an adatom, a finer k-mesh than the energies' moved an energy of adsorption by up to 0.02 eV (0.9%), a wider cell (where the site was the same) by 0.010 eV (0.5%), and more held layers by 0.007 eV (0.4%), where the percentages are of those energies' mean size.", "method": "Plane-wave PAW DFT in our DFT code. rev-vdW-DF2 made the structures and vibrations, from starts that learned potentials proposed, and r²SCAN+rVV10, optB88-vdW and RPBE are single points on those structures. optB88-vdW is close kin to rev-vdW-DF2, so their agreement shows little, and RPBE has no dispersion, so it binds large fragments too weakly. A star marks what is adsorbed. Each fragment is alone in its cell on a clean face, where a film that grows is crowded and rough. Energies are electronic, with no zero-point energy unless they say so. The slab is Mo66, with its lowest 30 atoms held, in a cell of 1.11 nm² by 25 Å, with a dipole correction. Its k-mesh is 2×2 shifted for structures and 3×3 for energies, which are extrapolated from a Gaussian smearing of 0.2 eV. Each energy had a search for lower electronic states. rev-vdW-DF2's also tested for a magnet, and the other methods have spin only where it found one. Wavenumbers are with the slab held still, so by the reduced mass the stretch of a bond to one of its atoms is too low, by up to about half where that atom is much the lighter. Reactants and products are each at their lowest found, and apart, from runs that aren't among those timed here. Free molecules and solids were relaxed in rev-vdW-DF2 too, in cells and meshes of their own, and each method has one cutoff for them and the slab. Atoms count as bonded within 1.22 times the sum of their covalent radii plus 0.1 Å, and hollows of different stacking aren't told apart.", "search": "The learned potential PET-MAD began 36 scans and 80 guesses with the bonds half made, and refined the lowest. Another learned potential climbed from 32 copies of the lowest tops. DFT tried 1 of the lowest paths, and a lower one may exist. Moves between sites and conformers are taken to be faster than the step. One calculator jumped between all these structures, which is the likely cause of any warning on its trajectory's energy.", "known_errors": ["Against 15 barriers of small molecules on Ru, Rh, Ir and NiAl, derived from measurements (three are those of functionals that match molecular beams, one of them RPBE), the mean absolute error was 0.41 eV (46% of the mean size) in rev-vdW-DF2, 0.50 (55%) in r²SCAN+rVV10, 0.35 (39%) in optB88-vdW and 0.16 (18%) in RPBE. On average rev-vdW-DF2 put the 7 from the gas 0.56 eV (77%) too low, the 5 splittings on the surface 0.29 eV (31%) too low and the 3 recombinations 0.28 eV (22%) too high. In rev-vdW-DF2, 29 differences between them of over 0.2 eV (0.87 on average) were 58% off, and 86% had the right sign. So rev-vdW-DF2 missed our pass mark (0.2 eV and 25%, with differences under 50% off and 85% right in sign). RPBE met it. Trends between faces are barely tested. No measured case had a halogen, a precursor or a large ligand, or was on Mo or a silicide.", "In all 26 whole reactions that were checked against tabulated enthalpies (of metal halides, carbonyls and RuO₄), all four methods put the way from the gaseous precursor to the film too far uphill, by a mean 1.6 to 1.9 eV a molecule (47% to 57% of the mean size). Their spread doesn't show this error, and how it's shared among the steps is unknown.", "A random 162 steps were searched again on PET-MAD alone, about three times as hard and from another seed. In rev-vdW-DF2 its top was over 0.1 eV lower (about 14% of a typical barrier) in 24, and that much higher in 11. Only 10 of the lower ones were converged saddles that lead to the products, and those were at most 0.5 eV lower.", "As a test of the program alone, VASP made r²SCAN+rVV10 single points on the same structures for 1099 steps of smaller fragments without spin. Its barriers differed from our DFT code's by a mean 0.004 eV (0.6% of their mean size), and by at most 0.03."], "outcome": "On the lowest proposed path DFT couldn't converge this step's saddle, so the barrier is only an estimate, which may be too high or too low. The top is no stationary point: DFT relaxed it with its reacting coordinates held where PET-MAD's path was highest, and with springs on any other bond within the adsorbate that was about to part. ", "in_rev-vdW-DF2": {"apart": {"AlI2*": "Al to 3 Mo; I to 3 Mo", "CH3*": "C to 2 Mo"}, "at_the_top": {"bonds_to_the_slab_Å": {"Al1–Mo(s)": [2.67, 2.7, 2.88, 2.99], "C2–Mo(s)": [2.37], "H4–Mo(s)": [2.14], "I7–Mo(s)": [2.79, 2.84]}, "own_bonds_Å": {"Al1–C2": 2.31, "C2–H3": 1.1, "C2–H4": 1.13, "C2–H5": 1.1, "Al1–I6": 2.54, "Al1–I7": 3.13}, "bader_charge_e": -0.4, "bader_charges_e": {"Al1": 1.34, "C2": -0.63, "H3": 0.03, "H4": -0.04, "H5": 0.03, "I6": -0.7, "I7": -0.43}, "work_function_eV": {"clean": 4.45, "with_it": 4.65}, "d_band_centre_of_the_bonded_atoms_when_clean_eV": -0.17, "largest_move_of_a_slab_atom_Å": 0.25, "wavenumbers_cm-1": "16i 19 40 49 62 95 111 123 139 166 180 343 380 572 626 1178 1265 1394 2580 2953 3014"}}, "notes": ["Al(CH3)I2* has no energy, as it relaxed to Al(CH3)I* + I*.", "Whatever has over nine atoms other than H, or touched its own image, is in a wider cell than the rest. Each energy is taken against its own cell's clean slab.", "No barrier was sought between the gas and its adsorbed state."], "run_times": ["a search for a fragment's poses with the learned potential PET-MAD (73 atoms): 416 s on 16 vCPUs (AMD EPYC).", "a search for a step's saddles with the learned potential PET-MAD (73 atoms): 2,523 s on 16 vCPUs (Intel Xeon).", "rev-vdW-DF2 search for a saddle and its ends in our DFT code, with the learned potential PET-MAD choosing the steps (73 atoms): 878 s on 16 vCPUs (AMD EPYC).", "rev-vdW-DF2 relaxation of a slab in our DFT code (66 atoms): 29 s on 16 vCPUs (AMD EPYC).", "rev-vdW-DF2 single point on a slab in our DFT code, with a search for lower electronic states, 3 runs (66 to 73 atoms): 16 to 389 s each on 16 vCPUs (AMD EPYC).", "r²SCAN+rVV10 single point on a slab in our DFT code, with a search for lower electronic states, 2 runs (66 to 73 atoms): 117 to 206 s each on 16 vCPUs (AMD EPYC).", "optB88-vdW single point on a slab in our DFT code, with a search for lower electronic states, 2 runs (66 to 73 atoms): 36 to 82 s each on 16 vCPUs (AMD EPYC).", "RPBE single point on a slab in our DFT code, with a search for lower electronic states, 2 runs (66 to 73 atoms): 34 to 40 s each on 16 vCPUs (AMD EPYC).", "searches for saddles and their ends with a learned potential, and not DFT (73 atoms): 12 s on one shared H100.", "rev-vdW-DF2 force constants of an adsorbate by finite differences in our DFT code, 2 runs (73 atoms): 395 to 694 s each on 16 vCPUs (AMD EPYC, Intel Xeon)."]}